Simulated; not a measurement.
{"formula": "LuTaO4", "space_group": "I4_1/a", "property": "refractive index and optical absorption", "method": {"name": "r²SCAN by independent particles, moved to HSE06's gap, without excitons, local fields, phonons or spin–orbit coupling", "program": "dft", "known_error": "In our tests on 54 crystals with direct gaps over 1.2 eV, it missed the refractive index measured below the gap by 3% on average, while Abbe numbers were about a quarter too high, and absorption near the edge was often only half the measured."}, "notes": ["r²SCAN puts lutetium's filled 4f level too high, so it may form the valence top here or mix into it, where a real crystal's doesn't.", "The onsets share the error of HSE06's gap. In our tests on 35 oxides of early transition metals to which it gave over 4 eV, HSE06's gap was always wider than the measured one, mostly an edge of absorption, by 1.0 eV on average.", "The remaining notes are on the crystal's structure and ground state.", "In a wide-gap oxide of Ti, V, Nb, Ta, Mo or W, the gap in r²SCAN is typically 0 to 15% below the measured edge of absorption, by our tests."], "structure": {"origin_choice": 2, "cell": {"a": 5.134, "c": 10.794}, "sites": [["Lu", "4a", 0, 0.25, 0.125], ["Ta", "4b", 0, 0.25, 0.625], ["O", "16f", 0.1848, 0.0007, 0.2834]], "relaxed_in": "r²SCAN", "starting_structure": "a guess, made by putting other elements into another crystal's structure, and relaxing or resizing it with learned potentials"}, "values": {"refractive_index_at_long_wavelengths": 2.06, "electronic_permittivity": 4.25, "refractive_index_at_589_nm": 2.09, "refractive_index_at_589_nm_by_polarisation": {"across c": 2.12, "along c": 2.05}, "birefringence_at_long_wavelengths": 0.069, "birefringence_at_589_nm": 0.074, "abbe_number": 46, "onset_of_direct_absorption_at_1_per_μm_eV": 6.29, "onset_above_band_gap_eV": 0.25, "onset_of_direct_absorption_at_10_per_μm_eV": 6.4, "direct_absorption_at_589_nm_per_μm": 0, "efficiency_of_an_ideal_solar_cell_0.5_μm_thick_by_direct_absorption_percent": 0.0}, "measured": ["Measured on LuTaO4 (M'-type fergusonite, P2/a, P2/c): electronic permittivity 4.18 (ceramic, 300 K, infrared reflectivity fit)."], "ground_state": {"method": "r²SCAN", "program": "dft", "energy_above_hull_meV_per_atom": 14, "magnetic_order": "none"}, "notes_on_the_results": {"notes": ["Every transition is moved up by 1.18 eV, which makes the least direct gap 6.16 eV, as in HSE06. The band gap in HSE06 is 6.04 eV, and without phonons nothing is absorbed between the two.", "The transition across r²SCAN's least direct gap, at Γ, is forbidden or nearly so: its Kane energy 2|p|²/m is under 0.01 eV. The first transition at that point whose mean Kane energy is 1 eV or more lies 0.58 eV higher.", "Some polarisation reaches 1 per μm at 6.26 eV, and at 6.35 eV all of them do, a spread of 0.10 eV. By axis, it is first reached at 6.26 eV across c and 6.35 eV along c.", "Up to 13 eV, the mean ε₂, smoothed, has peaks of 5.7 at 7.1 eV, 6.8 at 9.2 eV and 7.3 at 10.0 eV.", "The remaining notes are on the crystal's structure and ground state.", "The crystal lies 14 meV per atom above another structure of this formula, one from the Materials Project in space group P2/c."]}, "run_times": {"this_property": ["HSE06 single point with band energies (12 atoms, 32 k-points, bands at 4 k-points): 11 s on 16 vCPUs (AMD EPYC).", "r²SCAN single point with independent-particle optics, 2 runs (12 atoms, 128 k-points): 11 s (1 k-point for the optics, 42 empty bands) and 3.0 min (53 empty bands) on 4 vCPUs (AMD EPYC).", "Together these used 16 vCPU-minutes."]}}